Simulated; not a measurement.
{"property": "formation energy and charge levels of a defect in a 2D semiconductor or insulator", "host": "monolayer SnSe₂ (1T)", "formula": "SnSe2", "defect": "Pd on a site of Se", "symbol": "Pd_Se", "series": ["Atoms on a site of Se, in monolayer SnSe₂, with what is put in changing", "Monolayers with Pd on the site of an anion, with the host changing"], "method": "Plane-wave PAW DFT in our DFT code, on a free-standing monolayer that repeats only in its plane, with no symmetry and no vibrations. r²SCAN+rVV10 made 66 rough relaxations in a cell of 36 sites at one k-point, from different sites, remade bonds, random moves and net spins, and from the lowest neutral shapes among 120 relaxations in a learned potential. The search had no starts from the learned potential PET-MAD. In 3,051 other cases its starts gave a neutral form over 0.1 eV (4% of a typical gap) below the other first starts' in 1.0%, and such a form of another defect in 2.4%. That test covered only neutral states. r²SCAN+rVV10 relaxed the lowest few at each charge in the main cell of 108 sites at Γ, and HSE06, which has no dispersion here, relaxed the lowest few of those, and each charge's shape at the next. r²SCAN+rVV10 also tried HSE06's lowest. rev-vdW-DF2 relaxed only r²SCAN+rVV10's lowest, or failing that HSE06's. Each of these three functionals has its own lattice, which is held. Forces were brought under 0.025 eV/Å. The charges from −2 to +2 were tried. The screened hybrid is a single point on HSE06's structure. It is r²SCAN with a share of exact exchange that follows the sheet's calculated screening, from 10% at short range to 100% at long range. Spin–orbit coupling is only in the values that name it, which are single points with any moment along the normal. Each listed charge's lowest state in the main cell was tested by our DFT code's search for lower electronic states. A charged cell is corrected to a lone defect by our own form of the dielectric-slab correction (after Komsa and others, Phys. Rev. X 4, 031044), with r²SCAN+rVV10's static polarisabilities and the far atoms' potentials. The large cell has 192 sites.", "lab_check_and_known_error": "This kind missed its lab check for levels, sites and ionisation energies, and passed it for the type of doping. The levels were measured by tunnelling in Mo and W dichalcogenides on substrates, while these sheets are free, and are themselves uncertain by 0.1 to 0.35 eV. With spin–orbit shifts added, HSE06's one-electron levels missed 21 measured depths by 0.30 eV on average (14% of the gap, against a mark of 10%), mostly by being shallower, and ordered 87% of clearly different pairs rightly. Its charge transition levels missed 12 by 0.29 eV (15%), the screened hybrid's by 0.27 (14%), and both ordered only 55% rightly. HSE06 had the measured type of doping in 24 of 26 cases, and the site, shape or spin in 10 of 14, some of them measured on thicker crystals, and two hosts' ionisation energies missed by 3% on average. Before doubtful measurements were set aside those were 25 of 29, 10 of 15 and, for three hosts, 6%. No formation energy was checked against a measurement. In r²SCAN+rVV10, and mostly in Mo and W dichalcogenides, a cell about twice as large moved formation energies and levels by 0.02 eV on average (under 1% of the mean energy or gap), though a shallow carrier's can move by 0.2. In that functional VASP repeated 49 formation energies to 0.02 eV on average (0.7% of their mean size), and 99 levels to under 0.01 eV (0.3% of the gap). In 59 cases from across this kind, a search with three times the starts found an HSE06 state that was over 0.1 eV lower (4% of a typical gap) at 10 of 195 charges, by up to 0.85 eV, though at none in a Mo or W dichalcogenide.", "definitions": "A defect counts as named while its guests stay near their sites and no other atom leaves its own by most of a bond. Other defects of the same atoms, such as swaps, weren't searched in full. Charge transition levels are thermodynamic, between the lowest shapes and spins found at each charge, and include the weakly screened energy of charging a sheet in vacuum. Of the band gaps, only the screened hybrid's and G₀W₀'s have that energy too, so a level just beyond another method's edge (a negative depth) can be inside a free sheet's gap. The screened hybrid's depths can be a few tenths of an eV too large, as its gap is mostly wider than G₀W₀'s and lacks spin–orbit coupling. A substrate or a dielectric would narrow the gap, and make donors and acceptors shallower. A carrier spreads over the cell if its mean weight on the outer half of the atoms is over 60% of that on all. A charge that is only such a carrier isn't counted, and a method that doesn't hold a charge has no value for its levels. A defect that is positive at mid-gap acts as a donor, and one that is negative as an acceptor, while a neutral one may still be a deep trap. There two charges are given where a level lies within 0.1 eV, and a neutral defect's spread carrier counts as given up. The screening length is 2π times the in-plane polarisability. One-electron levels are Kohn–Sham eigenvalues above that method's valence band, aligned by the far atoms with no charge correction. They're among the ten bands on either side of the last filled one, less those that spread over the cell. Without spin or spin–orbit coupling each holds two electrons. HSE06's solid reservoirs have r²SCAN+rVV10's cells, which are scaled to its own minimum unless they hold layers, chains or molecules. In a limit that is rich in one of the host's elements, the monolayer sets the other's, and no further compound is considered. A method in which the monolayer is unstable against its elements has no such limits. Heights count from the bent sheet, and nearest atoms are in Å from the defect's middle, with z along the normal. Moments are Hirshfeld's. A small v is a vacancy.", "notes": ["HSE06 suits metals poorly, so its formation energies that rest on metallic Pd are less sure, though the levels don't rest on that. In HSE06, r²SCAN+rVV10 and rev-vdW-DF2 that metal has a cohesion of about 3.0, 4.4 and 4.0 eV an atom.", "In HSE06 and r²SCAN+rVV10 neutral Pd_Se is metastable, since the same atoms are lower as another defect, which is described at the end. No barrier between them was calculated, and no other neutral value is of that form.", "At the charge -2, r²SCAN+rVV10 didn't hold a further electron at the defect.", "The charge +3 wasn't tried, and may be stable too.", "In the screened hybrid the charge -1 is stable over less than 0.15 eV, which is within the method's error."], "host_values": {"lattice_constants_Å": {"HSE06": [3.823], "r²SCAN+rVV10": [3.815], "rev-vdW-DF2": [3.848]}, "bonds_in_HSE06_Å": {"Sn–Se": [2.7]}, "band_gap_eV": {"HSE06": 1.52, "screened hybrid": 2.36, "r²SCAN+rVV10": 1.1, "rev-vdW-DF2": 0.71, "r²SCAN+rVV10 with spin–orbit coupling": 1.08, "G₀W₀ from r²SCAN, on HSE06's structure": 2.19}, "valence_band_from_the_vacuum_eV": {"HSE06": -6.58, "screened hybrid": -7.05, "r²SCAN+rVV10": -6.34, "rev-vdW-DF2": -6.17, "r²SCAN+rVV10 with spin–orbit coupling": -6.29}, "static_screening_length_in_r²SCAN+rVV10_Å": 57.8, "carriers_trapped_by_the_perfect_sheet": {"about": "In the same cells and methods, the sheet with no defect was searched for a pair of holes or of electrons that traps itself, from joined atoms and broken bonds, and in HSE06 for a single carrier, from a few distortions. A positive depth means that they are lower trapped than in the band, and a negative one that the state is metastable. No barrier to trapping was calculated, and none of this was checked against a measurement.", "states": [{"carriers": "two holes", "structure_in_HSE06": "Of the host's atoms, these have drawn together: Se–Se from 3.82 to 2.39 Å. Of the host's atoms, these have drawn apart: Se–Sn from 2.70 to 3.85 Å (×2). The sheet bends by 0.2 Å across the cell.", "transition": "(+2/0)", "above_the_valence_band_eV": {"HSE06": -0.08, "screened hybrid": 0.24, "r²SCAN+rVV10": -0.44}}]}, "formation_energy_eV_per_formula_unit": {"HSE06": -1.22, "r²SCAN+rVV10": -1.11, "rev-vdW-DF2": -0.81}}, "formation_energy_when_neutral_eV": {"caution": "Some of these results are doubtful; see the notes after them.", "from fcc Pd and solid Se (P3_121)": {"HSE06": 1.18, "r²SCAN+rVV10": 1.59, "rev-vdW-DF2": 1.24, "r²SCAN+rVV10 in the large cell": 1.64}, "on the two limits": "They are lower bounds, since a guest's own compounds with the host's elements may form first, which can raise them by several eV.", "Sn-rich, with Pd from fcc Pd": {"HSE06": 0.57, "r²SCAN+rVV10": 1.03, "rev-vdW-DF2": 0.84}, "Se-rich, with Pd from fcc Pd": {"HSE06": 1.18, "r²SCAN+rVV10": 1.59, "rev-vdW-DF2": 1.24}, "notes_on_the_results": {"caution": ["At the charge 0 the same atoms were 1.0 eV lower as another defect, in HSE06, which isn't counted."]}}, "charge_with_the_Fermi_level_at_mid_gap": {"HSE06": "0", "screened hybrid": "0", "r²SCAN+rVV10": "0", "rev-vdW-DF2": "0"}, "charges_stable_within_the_gap": {"HSE06": [2, 0], "screened hybrid": [2, 1, 0, -1]}, "charge_transition_levels": [{"transition": "(+2/+1)", "caution": "Some of these results are doubtful; see the notes after them.", "from_the_vacuum_eV": {"HSE06": -6.2, "screened hybrid": -6.47, "r²SCAN+rVV10": -6.6, "rev-vdW-DF2": -6.25, "r²SCAN+rVV10 with spin–orbit coupling": -6.58, "r²SCAN+rVV10 in the large cell": -6.64}, "above_the_valence_band_eV": {"HSE06": 0.38, "screened hybrid": 0.58, "r²SCAN+rVV10": -0.26, "rev-vdW-DF2": -0.08, "r²SCAN+rVV10 with spin–orbit coupling": -0.29, "r²SCAN+rVV10 in the large cell": -0.3}, "below_the_conduction_band_eV": {"HSE06": 1.14, "screened hybrid": 1.79, "r²SCAN+rVV10": 1.36, "rev-vdW-DF2": 0.79, "r²SCAN+rVV10 with spin–orbit coupling": 1.37, "r²SCAN+rVV10 in the large cell": 1.41}, "notes_on_the_results": {"caution": ["At the charge +2 the same atoms were 0.8 eV lower as another defect, in HSE06, which isn't counted. At the charge +1 the same atoms were 1.0 eV lower as another defect, in r²SCAN+rVV10's rough search, which isn't counted. In HSE06 the charge +1 is never the lowest (negative U)."]}}, {"transition": "(+1/0)", "caution": "Some of these results are doubtful; see the notes after them.", "from_the_vacuum_eV": {"HSE06": -6.2, "screened hybrid": -6.3, "r²SCAN+rVV10": -6.29, "rev-vdW-DF2": -6.3, "r²SCAN+rVV10 with spin–orbit coupling": -6.28, "r²SCAN+rVV10 in the large cell": -6.26}, "above_the_valence_band_eV": {"HSE06": 0.37, "screened hybrid": 0.75, "r²SCAN+rVV10": 0.04, "rev-vdW-DF2": -0.13, "r²SCAN+rVV10 with spin–orbit coupling": 0.01, "r²SCAN+rVV10 in the large cell": 0.07}, "below_the_conduction_band_eV": {"HSE06": 1.15, "screened hybrid": 1.61, "r²SCAN+rVV10": 1.06, "rev-vdW-DF2": 0.84, "r²SCAN+rVV10 with spin–orbit coupling": 1.06, "r²SCAN+rVV10 in the large cell": 1.03}, "notes_on_the_results": {"caution": ["At the charge +1 the same atoms were 1.0 eV lower as another defect, in r²SCAN+rVV10's rough search, which isn't counted. At the charge 0 the same atoms were 1.0 eV lower as another defect, in HSE06, which isn't counted. In HSE06 the charge +1 is never the lowest (negative U)."]}}, {"transition": "(0/-1)", "caution": "Some of these results are doubtful; see the notes after them.", "from_the_vacuum_eV": {"HSE06": -4.77, "screened hybrid": -4.75}, "above_the_valence_band_eV": {"HSE06": 1.81, "screened hybrid": 2.3}, "below_the_conduction_band_eV": {"HSE06": -0.29, "screened hybrid": 0.07}, "notes_on_the_results": {"caution": ["At the charge 0 the same atoms were 1.0 eV lower as another defect, in HSE06, which isn't counted."]}}, {"transition": "(+2/0)", "caution": "Some of these results are doubtful; see the notes after them.", "from_the_vacuum_eV": {"HSE06": -6.2, "screened hybrid": -6.38, "r²SCAN+rVV10": -6.44, "rev-vdW-DF2": -6.28, "r²SCAN+rVV10 with spin–orbit coupling": -6.43, "r²SCAN+rVV10 in the large cell": -6.45}, "above_the_valence_band_eV": {"HSE06": 0.38, "screened hybrid": 0.66, "r²SCAN+rVV10": -0.11, "rev-vdW-DF2": -0.1, "r²SCAN+rVV10 with spin–orbit coupling": -0.14, "r²SCAN+rVV10 in the large cell": -0.12}, "below_the_conduction_band_eV": {"HSE06": 1.14, "screened hybrid": 1.7, "r²SCAN+rVV10": 1.21, "rev-vdW-DF2": 0.82, "r²SCAN+rVV10 with spin–orbit coupling": 1.21, "r²SCAN+rVV10 in the large cell": 1.22}, "notes_on_the_results": {"caution": ["At the charge +2 the same atoms were 0.8 eV lower as another defect, in HSE06, which isn't counted. At the charge 0 the same atoms were 1.0 eV lower as another defect, in HSE06, which isn't counted."]}}], "agreement_of_the_methods": "HSE06, r²SCAN+rVV10 and rev-vdW-DF2 agree on the sign of the formation energy from the elements, and span 0.41 eV, or 26% of the largest. HSE06, screened hybrid, r²SCAN+rVV10 and rev-vdW-DF2 agree on its charge at mid-gap. From the vacuum, the 4 functionals' (+2/+1) levels span 0.40 eV, or 26% of HSE06's gap. From the vacuum, the 4 functionals' (+1/0) levels span 0.10 eV, or 7% of HSE06's gap. From the vacuum, the 2 functionals' (0/-1) levels span 0.02 eV, or 1% of HSE06's gap. From the vacuum, the 4 functionals' (+2/0) levels span 0.24 eV, or 16% of HSE06's gap.", "states": [{"charge": 2, "method": "HSE06", "net_spin_μB": 0, "structure": "One Se lies 0.15 Å outwards and 1.12 Å sideways from a site of Se, with 1 Pd at 2.55 Å and 2 Sn at 2.55 and 2.95 Å. From it, that site's other neighbours are 1 Sn at 4.01 Å. One Se lies 0.29 Å beyond the sheet's outer plane of atoms, with 1 Se at 2.35 Å, 1 Pd at 2.53 Å and 1 Sn at 2.67 Å. One Pd lies 0.36 Å inwards and 0.48 Å sideways from a site of Se, with 2 Se at 2.53 and 2.55 Å and 3 Sn at 2.53, 2.66 and 2.76 Å. A site of Se is empty, and around it Sn–Sn is 3.86, 4.17 and 4.25 Å, against 3.82 Å in the perfect sheet. Of the host's atoms, these have drawn apart: Se–Sn from 2.70 to 3.25 Å, Se–Sn from 2.70 to 3.26 Å and Se–Sn from 2.70 to 3.69 Å. The sheet bends by 0.3 Å across the cell.", "Bader_charges_e": ["Se -0.54", "Se -0.23", "Pd -0.29"], "one_electron_levels_in_the_gap_eV": {"HSE06": ["0.37: filled, 73% on Se, 16% on Sn, 11% on Pd"], "r²SCAN+rVV10 with spin–orbit coupling": ["0.35 (×2): filled"]}, "charge_correction_eV": 2.21, "nearest_atoms": ["Se -1.73 0.81 1.43", "Se 1.45 -0.60 1.60", "Pd -0.81 -1.52 0.97", "Se 3.30 -2.05 1.66", "Sn -0.87 -4.11 0.36", "Sn -2.90 -1.17 -0.42", "Sn -0.96 2.34 -0.47", "Sn 1.02 -0.93 -1.01", "Sn -4.89 2.51 -0.36", "Sn 3.29 2.51 -0.35", "Se -0.87 0.24 -2.23", "Se -0.85 4.43 1.34", "Se -4.61 4.47 1.39", "Se 2.99 4.47 1.41", "Se -6.50 1.33 1.41", "Se 4.88 1.34 1.39", "Se -4.68 -1.97 1.43", "Se 1.13 3.37 -1.66", "Se 1.22 -5.28 1.66", "Se -2.90 -5.30 1.66", "Se 3.21 0.24 -1.79", "Se -4.65 0.25 -1.70", "Se 1.35 -3.26 -1.86", "Sn 5.06 -0.93 -0.09", "Se -2.83 3.51 -1.81", "Se -3.05 -3.25 -1.90"], "next_states_found": [{"higher_by_eV": {"HSE06": 0.18}, "net_spin_μB": 0, "structure": "One Se lies 0.33 Å beyond the sheet's outer plane of atoms, with 1 Se at 2.34 Å, 1 Pd at 2.56 Å and 1 Sn at 2.65 Å. One Pd lies 0.32 Å inwards and 0.56 Å sideways from a site of Se, with 2 Se at 2.56 and 2.62 Å and 3 Sn at 2.56, 2.68 and 2.76 Å. A site of Se is empty, and around it Sn–Sn is 3.99, 4.19 and 4.32 Å, against 3.82 Å in the perfect sheet. Those two sites are 3.82 Å apart, in one plane of atoms. Of the host's atoms, these have drawn apart: Se–Sn from 2.70 to 3.24 Å, Se–Sn from 2.70 to 3.53 Å and Se–Sn from 2.70 to 3.67 Å. The sheet bends by 0.3 Å across the cell."}]}, {"charge": 1, "method": "HSE06", "net_spin_μB": 1, "structure": "One Pd lies 0.27 Å inwards from a site of Se, with 3 Sn at 2.68 Å.", "largest_moments_μB": ["Pd 0.16", "Se 0.13", "Se 0.13", "Se 0.13", "Sn 0.05", "Sn 0.05", "Sn 0.05"], "Bader_charges_e": ["Pd -0.23"], "one_electron_levels_in_the_gap_eV": {"HSE06": ["0.39: up, filled, 62% on Se, 21% on Pd, 17% on Sn", "1.00: down, empty, 60% on Se, 21% on Pd, 20% on Sn"], "r²SCAN+rVV10 with spin–orbit coupling": ["0.16: filled", "0.45: empty"]}, "charge_correction_eV": 0.56, "nearest_atoms": ["Pd 0.00 0.00 1.16", "Sn -0.02 -2.27 -0.27", "Sn 1.96 1.15 -0.27", "Sn -1.98 1.14 -0.25", "Se 1.93 -1.11 -1.75", "Se -0.02 2.25 -1.74", "Se -1.96 -1.11 -1.74", "Se 1.84 -3.23 1.45", "Se 3.71 0.02 1.45", "Se 1.86 3.23 1.45", "Se -1.87 -3.23 1.45", "Se -1.89 3.24 1.46", "Se -3.75 0.01 1.46"], "next_states_found": [{"higher_by_eV": {"HSE06": 0.17}, "net_spin_μB": 1, "structure": "One Se lies 0.11 Å outwards and 1.12 Å sideways from a site of Se, with 1 Pd at 2.54 Å and 2 Sn at 2.55 and 2.98 Å. From it, that site's other neighbours are 1 Sn at 3.98 Å. One Se lies 0.24 Å beyond the sheet's outer plane of atoms, with 1 Se at 2.35 Å, 1 Pd at 2.51 Å and 1 Sn at 2.68 Å. One Pd lies 0.40 Å inwards and 0.51 Å sideways from a site of Se, with 2 Se at 2.51 and 2.54 Å and 3 Sn at 2.52, 2.66 and 2.80 Å. A site of Se is empty, and around it Sn–Sn is 3.90, 4.05 and 4.12 Å, against 3.82 Å in the perfect sheet. Of the host's atoms, these have drawn apart: Se–Sn from 2.70 to 3.15 Å, Se–Sn from 2.70 to 3.25 Å and Se–Sn from 2.70 to 3.70 Å. The sheet bends by 0.4 Å across the cell."}]}, {"charge": 0, "method": "HSE06", "net_spin_μB": 0, "structure": "One Pd lies 0.09 Å inwards from a site of Se, with 3 Sn at 2.64 Å.", "Bader_charges_e": ["Pd -0.39"], "one_electron_levels_in_the_gap_eV": {"HSE06": ["0.33: filled, 65% on Se, 18% on Pd, 18% on Sn"], "r²SCAN+rVV10 with spin–orbit coupling": ["0.17 (×2): filled"]}, "nearest_atoms": ["Pd 0.00 0.00 1.36", "Sn -0.01 -2.14 -0.18", "Sn 1.84 1.06 -0.19", "Sn -1.86 1.06 -0.17", "Se 1.86 3.24 1.49", "Se 3.73 -0.01 1.48", "Se 1.86 -3.25 1.49", "Se -1.88 3.24 1.49", "Se -1.89 -3.25 1.49", "Se -3.76 -0.01 1.49", "Se -0.02 2.25 -1.76", "Se 1.94 -1.14 -1.76", "Se -1.97 -1.13 -1.76"]}, {"charge": -1, "method": "HSE06", "net_spin_μB": 1, "structure": "One Pd lies 0.31 Å inwards and 0.99 Å sideways from a site of Se, with 3 Sn at 2.52 and 2.79 (×2) Å and 2 Se at 2.74 Å. The sheet bends by 0.3 Å across the cell.", "largest_moments_μB": ["Pd 0.17", "Se 0.08", "Sn 0.08", "Sn 0.08", "Se 0.06", "Se 0.05"], "Bader_charges_e": ["Pd -0.25"], "one_electron_levels_in_the_gap_eV": {"HSE06": ["0.09: up, filled, 90% on Se, 8% on Sn", "0.24: up, filled, 72% on Se, 18% on Sn, 10% on Pd", "1.26: up, filled, 62% on Se, 28% on Sn, 10% on Pd", "0.07: down, filled, 91% on Se, 9% on Sn", "0.20: down, filled, 82% on Se, 9% on Pd, 9% on Sn", "0.31: down, filled, 71% on Se, 18% on Sn, 10% on Pd"]}, "charge_correction_eV": 0.54, "nearest_atoms": ["Pd 0.00 0.00 0.99", "Sn 2.58 0.52 0.06", "Sn 0.84 -2.49 0.06", "Sn -1.04 0.62 -1.22", "Se -0.91 2.57 1.18", "Se -2.69 -0.49 1.20", "Se -1.15 -1.78 -2.11", "Se 0.97 1.89 -2.13", "Se 4.64 -0.50 1.64", "Se 2.76 -3.77 1.64", "Se -1.20 -3.82 1.49", "Se 2.71 2.95 1.49", "Se 2.87 -1.65 -1.64", "Sn -2.92 -2.71 -0.23", "Sn 0.89 3.89 -0.24"]}], "the_same_neutral_atoms_as_another_defect": {"lower_by_eV": {"HSE06": 0.98, "r²SCAN+rVV10": 0.88}, "method": "HSE06", "net_spin_μB": 0, "structure": "One Pd lies 2.25 Å inwards from a site of Se, with 3 Sn at 2.55 Å and 3 Se at 2.58 Å."}, "run_times": ["r²SCAN+rVV10 single point in our DFT code (36 atoms): 18 s on 4 vCPUs (AMD EPYC).", "r²SCAN+rVV10 rough relaxations of the search, up to eight in turn, in our DFT code, 16 runs (36 atoms): 26 to 1,019 s each on 4 vCPUs (AMD EPYC 9755).", "relaxations with a learned potential, and not DFT (36 atoms): 10 s on one shared H100.", "r²SCAN+rVV10 single point in our DFT code, 5 runs (108 atoms): 45 to 239 s each on 16 vCPUs (AMD EPYC, AMD EPYC 9755).", "r²SCAN+rVV10 relaxation in our DFT code, 10 runs (108 atoms): 215 to 927 s each on 16 vCPUs (AMD EPYC 9755).", "HSE06 single point in our DFT code (108 atoms): 14 s on one H200.", "HSE06 relaxation in our DFT code, 10 runs (108 atoms): 14 to 36 s each on one H100.", "r²SCAN+rVV10 search for a lower electronic state in our DFT code, 4 runs (108 atoms): 449 to 471 s each on 16 vCPUs (AMD EPYC 9755).", "HSE06 search for a lower electronic state in our DFT code, 5 runs (108 atoms): 40 to 49 s each on one H100.", "screened hybrid single point in our DFT code (108 atoms): 36 s on one H200.", "screened hybrid single point with a search for a lower electronic state in our DFT code, 4 runs (108 atoms): 53 to 141 s each on one H100.", "rev-vdW-DF2 single point in our DFT code (108 atoms): 47 s on 16 vCPUs (AMD EPYC).", "rev-vdW-DF2 relaxation with a search for a lower electronic state in our DFT code, 4 runs (108 atoms): 158 to 633 s each on 16 vCPUs (AMD EPYC 9755).", "r²SCAN+rVV10 spin–orbit single point in our DFT code (108 atoms): 14 s on one H200.", "r²SCAN+rVV10 spin–orbit single point with a search for a lower electronic state in our DFT code, 3 runs (108 atoms): 22 to 38 s each on one H100.", "r²SCAN+rVV10 single point in our DFT code (192 atoms): 13 s on one H200.", "r²SCAN+rVV10 relaxation in our DFT code, 3 runs (192 atoms): 21 to 34 s each on one H100."]}